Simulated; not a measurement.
{"material": "amorphous Y₀.₇Si₀.₃O₁N₀.₄₃ on InGaAs₂", "family": "amorphous insulators on silicon, germanium and other cubic channels", "design": {"channel": "InGaAs2", "host": "Y", "guest": "Si", "share": 0.3, "nitrogen": 0.3}, "what": "one periodic stack of amorphous Y₀.₇Si₀.₃O₁N₀.₄₃ and InGaAs₂(001), with two interfaces", "formula": "Ga24In24Y42As40N28O69Si18", "method": "A stack is periodic, with two abrupt interfaces on InGaAs₂(001), and has no native oxide, interlayer, hydrogen or fixed charge. Both of the channel's faces end in Ga and In. The insulator has just enough extra anions to take the electrons of the faces' cut bonds. The channel is an unstrained, ordered cell of eight atoms, and not a random alloy. The insulator was melted and quenched between the faces by the learned potential PET-MAD, with every mass set to 25 u, under restraints that keep the channel whole, its back bonds free of anions, the anions apart and the film unpolarised. Then r²SCAN relaxed it for up to about eight steps at one k-point, with the channel's inner planes held, and lined up the two sides by the potentials at their atoms. The insulator's edges are medians over 6 cells of the glass alone, which PET-MAD quenched and r²SCAN relaxed. They are from PBE0 with 1/ε∞ of exact exchange, in one snapshot of PET-MAD's zero-point and 300 K vibrations. The channel's edges are HSE06's at r²SCAN's lattice, with the valence edge raised as spin–orbit coupling raises r²SCAN's. The code is our DFT code, but for the channel's lattice and spin–orbit shift and the glass's ε∞, which are VASP's.", "check_against_measurements": {"summary": "This method failed its check, against internal photoemission from one group on 12 channels and photoemission from seven groups on silicon. Between channels, a change in the insulator's conduction edge over the channel's valence edge was 0.68 eV off (root mean square), where 0.5 was allowed and predicting no change gives 0.70. A change of insulator was 0.69 eV off for electrons, against 0.64, and 0.87 for holes, against 0.92. Without silica, both were about twice as far off as predicting no change. Against internal photoemission, the conduction edges of insulators other than silica lay 0.5 eV too low on silicon, on average, and 0.5 eV too high on germanium. Barriers for holes were 0.7 eV too high on average, and Al₂O₃'s and HfO₂'s on silicon 0.9 to 2.3 eV too high. Nine of the alloy channels weren't compared, SiGe among them. The channel's gap, which the barrier for electrons subtracts, is unchecked, as are the density, the permittivity and the bonds.", "properties": {}}, "caveats": ["The potential feels no long-range field, and it sets where the ions near the interface end up, and so the interface's dipole. Melting eight pairs again in r²SCAN moved their mean barriers by up to 0.7 eV, and the standard errors leave that out.", "A stack has a gap if r²SCAN gives it over 0.3 eV at its one k-point. The others are averaged in, and the mean is unsound if they are the majority.", "By our own rule, a cell is partly crystallised if its cations' strongest Bragg peak is over half a perfect crystal's. Glassy ones have 0.15 to 0.4 of it, and some lie between.", "The hybrid's gaps of these glasses can miss those of real films by about 2 eV either way. Silica's is 9.9 eV against a measured 8.9 (Afanas'ev and Stesmans, 2000)."], "this_stack": {"electron_barrier_ev": 2.63, "hole_barrier_ev": 1.43, "r2scan_gap_at_one_k_point_ev": 0.018}, "mean_of_all_stacks": {"electron_barrier_ev": 2.56, "hole_barrier_ev": 1.503, "percent_with_a_gap": 90.0}, "partly_crystallised": false, "strongest_bragg_peak_of_the_cations": 0.201, "mean_atom_of_the_channel_faces": {"bonds_to_insulator_anions": 1.875, "bonds_to_insulator_cations": 0.062, "bonds_along_the_face": 0.0, "share_with_under_four_bonds": 0.188}, "largest_force_left_ev_angstrom": 0.105, "quench_ps": 13.8, "structure_from_learned_potential": {"lattice_angstrom": [[11.782, 0.0, 0.0], [0.0, 11.782, 0.0], [0.0, 0.0, 33.178]], "sites_fractional": [["Ga", 0.9819, 0.9808, 0.4397], ["In", 0.2562, 0.2941, 0.4553], ["Ga", 0.9914, 0.5158, 0.4428], ["In", 0.209, 0.7306, 0.4507], ["Ga", 0.4847, 0.0054, 0.4372], ["In", 0.7744, 0.3202, 0.4539], ["Ga", 0.4956, 0.4908, 0.4284], ["In", 0.81, 0.8202, 0.4444], ["As", 0.1135, 0.3804, 0.4024], ["As", 0.3748, 0.1467, 0.4002], ["As", 0.1144, 0.8696, 0.3966], ["As", 0.3724, 0.6378, 0.3994], ["As", 0.625, 0.3656, 0.3949], ["As", 0.8789, 0.1425, 0.4069], ["As", 0.619, 0.8745, 0.4016], ["As", 0.8763, 0.6408, 0.399], ["Ga", 0.0006, 0.2505, 0.3579], ["In", 0.2543, 0.0046, 0.3568], ["Ga", 0.9993, 0.7486, 0.3536], ["In", 0.2468, 0.4981, 0.3555], ["Ga", 0.4984, 0.2434, 0.3537], ["In", 0.754, 0.0087, 0.3578], ["Ga", 0.5025, 0.7542, 0.3551], ["In", 0.754, 0.5059, 0.3546], ["As", 0.1151, 0.125, 0.3107], ["As", 0.385, 0.375, 0.3107], ["As", 0.1151, 0.625, 0.3107], ["As", 0.385, 0.875, 0.3107], ["As", 0.6151, 0.125, 0.3107], ["As", 0.885, 0.375, 0.3107], ["As", 0.6151, 0.625, 0.3107], ["As", 0.885, 0.875, 0.3107], ["Ga", 0.0, 0.0, 0.2663], ["In", 0.25, 0.25, 0.2663], ["Ga", 0.0, 0.5, 0.2663], ["In", 0.25, 0.75, 0.2663], ["Ga", 0.5, 0.0, 0.2663], ["In", 0.75, 0.25, 0.2663], ["Ga", 0.5, 0.5, 0.2663], ["In", 0.75, 0.75, 0.2663], ["As", 0.1151, 0.375, 0.2219], ["As", 0.385, 0.125, 0.2219], ["As", 0.1151, 0.875, 0.2219], ["As", 0.385, 0.625, 0.2219], ["As", 0.6151, 0.375, 0.2219], ["As", 0.885, 0.125, 0.2219], ["As", 0.6151, 0.875, 0.2219], ["As", 0.885, 0.625, 0.2219], ["Ga", 0.0, 0.25, 0.1775], ["In", 0.25, 0.0, 0.1775], ["Ga", 0.0, 0.75, 0.1775], ["In", 0.25, 0.5, 0.1775], ["Ga", 0.5, 0.25, 0.1775], ["In", 0.75, 0.0, 0.1775], ["Ga", 0.5, 0.75, 0.1775], ["In", 0.75, 0.5, 0.1775], ["As", 0.1151, 0.125, 0.1332], ["As", 0.385, 0.375, 0.1332], ["As", 0.1151, 0.625, 0.1332], ["As", 0.385, 0.875, 0.1332], ["As", 0.6151, 0.125, 0.1332], ["As", 0.885, 0.375, 0.1332], ["As", 0.6151, 0.625, 0.1332], ["As", 0.885, 0.875, 0.1332], ["Ga", 0.9978, 0.0013, 0.0883], ["In", 0.2471, 0.2538, 0.0884], ["Ga", 0.0034, 0.5011, 0.088], ["In", 0.2449, 0.7536, 0.086], ["Ga", 0.4959, 0.0051, 0.0887], ["In", 0.745, 0.2543, 0.0866], ["Ga", 0.5036, 0.5062, 0.0879], ["In", 0.7483, 0.7471, 0.0891], ["As", 0.1239, 0.3853, 0.0418], ["As", 0.3778, 0.1257, 0.0419], ["As", 0.1035, 0.8754, 0.0386], ["As", 0.3868, 0.6306, 0.0402], ["As", 0.6198, 0.3924, 0.042], ["As", 0.8928, 0.1328, 0.0429], ["As", 0.6155, 0.8785, 0.0445], ["As", 0.8795, 0.621, 0.0432], ["Ga", 0.0076, 0.2659, 0.9947], ["In", 0.2106, 0.0355, 0.9987], ["Ga", 0.9719, 0.7528, 0.9953], ["In", 0.2871, 0.4781, 0.9942], ["Ga", 0.4836, 0.2723, 0.0037], ["In", 0.7814, 0.976, 0.0042], ["Ga", 0.4915, 0.7709, 0.999], ["In", 0.8003, 0.4696, 0.9913], ["O", 0.102, 0.4647, 0.8513], ["Y", 0.3274, 0.8685, 0.8982], ["O", 0.1755, 0.2485, 0.8297], ["Si", 0.7863, 0.492, 0.858], ["Y", 0.8511, 0.9558, 0.9043], ["O", 0.8446, 0.2726, 0.5971], ["O", 0.4005, 0.4062, 0.4624], ["Si", 0.3548, 0.4145, 0.9177], ["Y", 0.2265, 0.5709, 0.5414], ["O", 0.9826, 0.1722, 0.5387], ["N", 0.6358, 0.3695, 0.6207], ["Si", 0.9462, 0.5872, 0.5853], ["Y", 0.1636, 0.1195, 0.9059], ["O", 0.6398, 0.7662, 0.6034], ["Si", 0.0033, 0.4272, 0.7247], ["O", 0.9633, 0.3016, 0.7404], ["O", 0.9483, 0.9601, 0.555], ["O", 0.9039, 0.7195, 0.698], ["N", 0.0556, 0.5151, 0.5682], ["N", 0.8375, 0.9294, 0.6298], ["N", 0.2014, 0.7795, 0.5123], ["O", 0.999, 0.7577, 0.7933], ["Y", 0.1895, 0.2971, 0.6574], ["Y", 0.7538, 0.8772, 0.5672], ["Si", 0.702, 0.5811, 0.7997], ["N", 0.5442, 0.9872, 0.8004], ["O", 0.4126, 0.4189, 0.7168], ["Si", 0.336, 0.586, 0.6394], ["Y", 0.6507, 0.7979, 0.67], ["Si", 0.274, 0.7789, 0.6291], ["N", 0.3462, 0.3799, 0.7992], ["Y", 0.9972, 0.5839, 0.8152], ["O", 0.197, 0.0599, 0.7673], ["N", 0.5994, 0.5117, 0.7746], ["N", 0.3402, 0.1851, 0.6182], ["Si", 0.3148, 0.289, 0.8358], ["O", 0.1746, 0.3493, 0.5114], ["N", 0.5277, 0.8371, 0.7152], ["O", 0.824, 0.5407, 0.568], ["Y", 0.2665, 0.9654, 0.5039], ["O", 0.2133, 0.2187, 0.7153], ["O", 0.9746, 0.016, 0.8087], ["O", 0.9637, 0.2813, 0.8296], ["O", 0.6203, 0.2173, 0.9797], ["O", 0.7573, 0.3724, 0.8799], ["Y", 0.7777, 0.3186, 0.6621], ["O", 0.7273, 0.7094, 0.7831], ["N", 0.0664, 0.9858, 0.4869], ["Si", 0.8378, 0.0473, 0.8097], ["O", 0.4773, 0.5691, 0.6327], ["Si", 0.2714, 0.0965, 0.7265], ["Y", 0.4926, 0.4525, 0.5186], ["O", 0.9513, 0.728, 0.5763], ["N", 0.882, 0.4713, 0.7019], ["Y", 0.3131, 0.2274, 0.547], ["Y", 0.216, 0.0288, 0.6253], ["O", 0.0637, 0.2982, 0.8982], ["Y", 0.2576, 0.4777, 0.7473], ["Y", 0.7496, 0.5629, 0.5066], ["N", 0.4685, 0.4739, 0.8924], ["Y", 0.4725, 0.2783, 0.7584], ["O", 0.6298, 0.0127, 0.6584], ["O", 0.1168, 0.4248, 0.6968], ["O", 0.1137, 0.1673, 0.9713], ["Y", 0.47, 0.7276, 0.5739], ["Y", 0.583, 0.0029, 0.7369], ["N", 0.2412, 0.4941, 0.9333], ["O", 0.7899, 0.1084, 0.9425], ["O", 0.4958, 0.2781, 0.5546], ["N", 0.4877, 0.9575, 0.8814], ["O", 0.0822, 0.1578, 0.6337], ["O", 0.7744, 0.9293, 0.799], ["Y", 0.5818, 0.1249, 0.8439], ["Y", 0.6076, 0.8364, 0.8293], ["O", 0.249, 0.9969, 0.6922], ["O", 0.2459, 0.9828, 0.9409], ["O", 0.4206, 0.0284, 0.545], ["Si", 0.0766, 0.3312, 0.8508], ["O", 0.9925, 0.0699, 0.8955], ["O", 0.3983, 0.1807, 0.8305], ["Si", 0.7693, 0.0077, 0.6662], ["N", 0.4198, 0.3622, 0.9625], ["Y", 0.6691, 0.5556, 0.6091], ["Y", 0.9249, 0.114, 0.6061], ["Y", 0.8828, 0.2327, 0.8986], ["O", 0.5695, 0.0482, 0.4818], ["N", 0.6816, 0.826, 0.8989], ["N", 0.4468, 0.7157, 0.8445], ["Y", 0.3537, 0.0104, 0.8063], ["Si", 0.5492, 0.9999, 0.5272], ["Y", 0.9719, 0.7955, 0.6391], ["O", 0.4034, 0.6381, 0.5158], ["O", 0.3116, 0.6135, 0.789], ["N", 0.2931, 0.664, 0.5968], ["N", 0.3731, 0.8835, 0.619], ["Si", 0.3235, 0.7295, 0.8167], ["N", 0.8937, 0.4366, 0.4784], ["O", 0.6961, 0.5536, 0.9417], ["O", 0.7861, 0.0871, 0.8538], ["Y", 0.7691, 0.3265, 0.7707], ["Y", 0.4952, 0.7404, 0.4753], ["Si", 0.6523, 0.1302, 0.9445], ["Y", 0.8576, 0.8132, 0.7571], ["Y", 0.8305, 0.6943, 0.9159], ["Y", 0.0539, 0.4888, 0.9241], ["O", 0.3888, 0.8928, 0.4588], ["Y", 0.0022, 0.3625, 0.5325], ["O", 0.9408, 0.8127, 0.88], ["O", 0.2919, 0.1492, 0.4884], ["N", 0.4108, 0.0993, 0.739], ["O", 0.9848, 0.6491, 0.9529], ["O", 0.834, 0.145, 0.7756], ["N", 0.6757, 0.5885, 0.8528], ["Y", 0.0151, 0.7924, 0.5162], ["N", 0.2976, 0.6923, 0.6729], ["N", 0.8228, 0.4936, 0.8066], ["Y", 0.0428, 0.1712, 0.7774], ["N", 0.9177, 0.3607, 0.9593], ["O", 0.8077, 0.7507, 0.5049], ["O", 0.9202, 0.6039, 0.6352], ["O", 0.2178, 0.7531, 0.8485], ["N", 0.6458, 0.0424, 0.563], ["Y", 0.0719, 0.8761, 0.8394], ["O", 0.6144, 0.1986, 0.9046], ["O", 0.3073, 0.3115, 0.8853], ["O", 0.8663, 0.8532, 0.9668], ["O", 0.5906, 0.574, 0.4647], ["N", 0.4797, 0.7983, 0.9448], ["O", 0.0609, 0.4986, 0.7627], ["O", 0.6182, 0.2509, 0.7972], ["Y", 0.4873, 0.0396, 0.6126], ["O", 0.6078, 0.0007, 0.952], ["O", 0.6821, 0.3668, 0.5087], ["Y", 0.4442, 0.3616, 0.6149], ["Si", 0.5665, 0.8991, 0.9187], ["O", 0.6581, 0.3297, 0.7154], ["Y", 0.5497, 0.6497, 0.9033], ["O", 0.2224, 0.9884, 0.8583], ["O", 0.7701, 0.9346, 0.709], ["O", 0.5556, 0.854, 0.526], ["O", 0.1475, 0.843, 0.6299], ["Y", 0.5769, 0.501, 0.709], ["Y", 0.6783, 0.2576, 0.5636], ["Si", 0.0384, 0.0479, 0.5316], ["N", 0.7096, 0.6121, 0.6738], ["O", 0.8222, 0.1348, 0.6663], ["O", 0.9009, 0.5494, 0.8797], ["O", 0.2921, 0.4554, 0.6426], ["Si", 0.8504, 0.597, 0.6813], ["O", 0.3183, 0.8329, 0.7829], ["O", 0.3479, 0.4315, 0.5599], ["Y", 0.4631, 0.5226, 0.8229], ["Y", 0.3482, 0.8353, 0.7154], ["Y", 0.6041, 0.383, 0.9268], ["O", 0.5992, 0.5841, 0.5494], ["O", 0.0735, 0.6218, 0.4725], ["O", 0.162, 0.0477, 0.5571]]}, "structure_after_r2scan": {"lattice_angstrom": [[11.782, 0.0, 0.0], [0.0, 11.782, 0.0], [0.0, 0.0, 33.178]], "sites_fractional": [["Ga", 0.9973, 0.9899, 0.4381], ["In", 0.258, 0.2893, 0.4569], ["Ga", 0.9952, 0.507, 0.4446], ["In", 0.2087, 0.7218, 0.4534], ["Ga", 0.4842, 0.0018, 0.4394], ["In", 0.7723, 0.3155, 0.4552], ["Ga", 0.4949, 0.4878, 0.4299], ["In", 0.8006, 0.8001, 0.4426], ["As", 0.1139, 0.3738, 0.4031], ["As", 0.3773, 0.144, 0.4016], ["As", 0.1179, 0.8638, 0.3976], ["As", 0.3717, 0.6343, 0.4003], ["As", 0.6244, 0.3621, 0.3962], ["As", 0.8781, 0.1397, 0.4075], ["As", 0.6175, 0.8733, 0.4014], ["As", 0.8857, 0.6327, 0.3982], ["Ga", 0.0005, 0.2494, 0.3574], ["In", 0.2554, 0.0056, 0.3573], ["Ga", 0.0001, 0.7495, 0.3531], ["In", 0.2448, 0.4953, 0.3561], ["Ga", 0.4973, 0.2426, 0.354], ["In", 0.7536, 0.0071, 0.3577], ["Ga", 0.4996, 0.7503, 0.3553], ["In", 0.7505, 0.5028, 0.3552], ["As", 0.1151, 0.125, 0.3107], ["As", 0.385, 0.375, 0.3107], ["As", 0.1151, 0.625, 0.3107], ["As", 0.385, 0.875, 0.3107], ["As", 0.6151, 0.125, 0.3107], ["As", 0.885, 0.375, 0.3107], ["As", 0.6151, 0.625, 0.3107], ["As", 0.885, 0.875, 0.3107], ["Ga", 0.0, 0.0, 0.2663], ["In", 0.25, 0.25, 0.2663], ["Ga", 0.0, 0.5, 0.2663], ["In", 0.25, 0.75, 0.2663], ["Ga", 0.5, 0.0, 0.2663], ["In", 0.75, 0.25, 0.2663], ["Ga", 0.5, 0.5, 0.2663], ["In", 0.75, 0.75, 0.2663], ["As", 0.1151, 0.375, 0.2219], ["As", 0.385, 0.125, 0.2219], ["As", 0.1151, 0.875, 0.2219], ["As", 0.385, 0.625, 0.2219], ["As", 0.6151, 0.375, 0.2219], ["As", 0.885, 0.125, 0.2219], ["As", 0.6151, 0.875, 0.2219], ["As", 0.885, 0.625, 0.2219], ["Ga", 0.0, 0.25, 0.1775], ["In", 0.25, 0.0, 0.1775], ["Ga", 0.0, 0.75, 0.1775], ["In", 0.25, 0.5, 0.1775], ["Ga", 0.5, 0.25, 0.1775], ["In", 0.75, 0.0, 0.1775], ["Ga", 0.5, 0.75, 0.1775], ["In", 0.75, 0.5, 0.1775], ["As", 0.1151, 0.125, 0.1332], ["As", 0.385, 0.375, 0.1332], ["As", 0.1151, 0.625, 0.1332], ["As", 0.385, 0.875, 0.1332], ["As", 0.6151, 0.125, 0.1332], ["As", 0.885, 0.375, 0.1332], ["As", 0.6151, 0.625, 0.1332], ["As", 0.885, 0.875, 0.1332], ["Ga", 0.9999, 0.9986, 0.0889], ["In", 0.2479, 0.2514, 0.0889], ["Ga", 0.0031, 0.5003, 0.0886], ["In", 0.2454, 0.7522, 0.0864], ["Ga", 0.4976, 0.0027, 0.089], ["In", 0.7457, 0.2525, 0.0873], ["Ga", 0.5038, 0.5047, 0.0885], ["In", 0.7466, 0.7481, 0.089], ["As", 0.1227, 0.3829, 0.0431], ["As", 0.3756, 0.1191, 0.0435], ["As", 0.0989, 0.8677, 0.0396], ["As", 0.387, 0.6268, 0.0414], ["As", 0.6179, 0.3874, 0.0431], ["As", 0.895, 0.1306, 0.0451], ["As", 0.6168, 0.8802, 0.0434], ["As", 0.8751, 0.6145, 0.0449], ["Ga", 0.0079, 0.2583, 0.9973], ["In", 0.2088, 0.027, 0.001], ["Ga", 0.964, 0.7445, 0.9963], ["In", 0.2867, 0.4712, 0.9965], ["Ga", 0.4799, 0.265, 0.0063], ["In", 0.7874, 0.9765, 0.0048], ["Ga", 0.4896, 0.7669, 0.0003], ["In", 0.7954, 0.4614, 0.9933], ["O", 0.0977, 0.4514, 0.8549], ["Y", 0.313, 0.8531, 0.9002], ["O", 0.1671, 0.2333, 0.8348], ["Si", 0.7845, 0.476, 0.8618], ["Y", 0.8425, 0.9433, 0.9051], ["O", 0.8379, 0.2552, 0.6018], ["O", 0.4009, 0.4025, 0.464], ["Si", 0.3495, 0.4031, 0.9199], ["Y", 0.2254, 0.5592, 0.5439], ["O", 0.9788, 0.1646, 0.5421], ["N", 0.6362, 0.3635, 0.6235], ["Si", 0.9461, 0.573, 0.5865], ["Y", 0.1557, 0.106, 0.9079], ["O", 0.6399, 0.7538, 0.6041], ["Si", 0.9952, 0.4091, 0.7268], ["O", 0.955, 0.2861, 0.7452], ["O", 0.9507, 0.9494, 0.557], ["O", 0.9164, 0.7001, 0.7001], ["N", 0.0566, 0.4984, 0.5716], ["N", 0.8382, 0.9176, 0.6307], ["N", 0.2001, 0.7744, 0.5143], ["O", 0.9888, 0.7388, 0.7945], ["Y", 0.1954, 0.2868, 0.6581], ["Y", 0.7501, 0.8692, 0.5693], ["Si", 0.701, 0.5619, 0.804], ["N", 0.5274, 0.9623, 0.8089], ["O", 0.4141, 0.4207, 0.7213], ["Si", 0.339, 0.5791, 0.6425], ["Y", 0.6217, 0.7859, 0.6714], ["Si", 0.2758, 0.7699, 0.6319], ["N", 0.3436, 0.3558, 0.8013], ["Y", 0.9932, 0.5652, 0.8166], ["O", 0.1873, 0.0685, 0.7678], ["N", 0.5996, 0.4919, 0.7791], ["N", 0.3401, 0.1767, 0.6197], ["Si", 0.3079, 0.2705, 0.8392], ["O", 0.1748, 0.3422, 0.5128], ["N", 0.5212, 0.8196, 0.7244], ["O", 0.8253, 0.5291, 0.5675], ["Y", 0.2658, 0.959, 0.5054], ["O", 0.2599, 0.2259, 0.7163], ["O", 0.9574, 0.9927, 0.8119], ["O", 0.956, 0.267, 0.837], ["O", 0.612, 0.2012, 0.983], ["O", 0.7523, 0.3581, 0.8844], ["Y", 0.7719, 0.3014, 0.6644], ["O", 0.727, 0.69, 0.7876], ["N", 0.061, 0.9821, 0.4883], ["Si", 0.8214, 0.0265, 0.8104], ["O", 0.4809, 0.5661, 0.6357], ["Si", 0.2742, 0.0918, 0.7287], ["Y", 0.4936, 0.4435, 0.5202], ["O", 0.9553, 0.7135, 0.5778], ["N", 0.8757, 0.4561, 0.7035], ["Y", 0.3142, 0.2209, 0.5486], ["Y", 0.2152, 0.0192, 0.6268], ["O", 0.0607, 0.2878, 0.9038], ["Y", 0.2519, 0.4555, 0.7486], ["Y", 0.7488, 0.5533, 0.5077], ["N", 0.4649, 0.4581, 0.8943], ["Y", 0.4652, 0.2617, 0.7544], ["O", 0.6232, 0.9888, 0.6595], ["O", 0.1095, 0.4009, 0.6994], ["O", 0.1132, 0.1586, 0.9743], ["Y", 0.4717, 0.7131, 0.5751], ["Y", 0.5857, 0.9791, 0.7455], ["N", 0.2379, 0.4849, 0.9359], ["O", 0.7796, 0.0909, 0.9473], ["O", 0.4971, 0.2699, 0.5567], ["N", 0.4713, 0.9473, 0.8839], ["O", 0.0825, 0.1472, 0.6378], ["O", 0.7526, 0.9179, 0.7928], ["Y", 0.5678, 0.1104, 0.8474], ["Y", 0.6052, 0.8068, 0.8294], ["O", 0.2422, 0.9975, 0.6943], ["O", 0.2393, 0.9714, 0.9433], ["O", 0.42, 0.0169, 0.5464], ["Si", 0.0714, 0.3184, 0.8561], ["O", 0.9808, 0.0629, 0.9011], ["O", 0.3828, 0.1561, 0.839], ["Si", 0.7628, 0.9869, 0.6672], ["N", 0.4139, 0.3549, 0.9657], ["Y", 0.6768, 0.5497, 0.6117], ["Y", 0.9239, 0.1008, 0.6099], ["Y", 0.8789, 0.2232, 0.9047], ["O", 0.5699, 0.0422, 0.4838], ["N", 0.6705, 0.8134, 0.8993], ["N", 0.4393, 0.698, 0.8463], ["Y", 0.3384, 0.995, 0.8087], ["Si", 0.5498, 0.9911, 0.5288], ["Y", 0.9708, 0.7817, 0.6403], ["O", 0.4032, 0.63, 0.5178], ["O", 0.3003, 0.5928, 0.7925], ["N", 0.2946, 0.655, 0.5997], ["N", 0.3756, 0.8754, 0.6238], ["Si", 0.3135, 0.7102, 0.8192], ["N", 0.8931, 0.4305, 0.4793], ["O", 0.6896, 0.541, 0.945], ["O", 0.7691, 0.0584, 0.855], ["Y", 0.7545, 0.3111, 0.7734], ["Y", 0.4911, 0.7341, 0.4768], ["Si", 0.6415, 0.1152, 0.9473], ["Y", 0.8497, 0.7906, 0.7557], ["Y", 0.8211, 0.6805, 0.9166], ["Y", 0.051, 0.48, 0.9272], ["O", 0.3893, 0.8883, 0.4606], ["Y", 0.0032, 0.3535, 0.5326], ["O", 0.9311, 0.7997, 0.8814], ["O", 0.2915, 0.1427, 0.4898], ["N", 0.4095, 0.0697, 0.7452], ["O", 0.9772, 0.6396, 0.9548], ["O", 0.8248, 0.133, 0.78], ["N", 0.6763, 0.5756, 0.8572], ["Y", 0.0138, 0.7859, 0.5185], ["N", 0.3005, 0.6853, 0.6759], ["N", 0.8196, 0.4738, 0.8109], ["Y", 0.0249, 0.1572, 0.7846], ["N", 0.9134, 0.3503, 0.9629], ["O", 0.8129, 0.744, 0.5036], ["O", 0.9078, 0.5895, 0.6356], ["O", 0.2096, 0.7326, 0.8523], ["N", 0.6448, 0.0345, 0.5649], ["Y", 0.063, 0.8532, 0.8396], ["O", 0.6099, 0.1859, 0.9073], ["O", 0.3001, 0.3015, 0.8883], ["O", 0.8609, 0.8452, 0.9687], ["O", 0.5905, 0.5696, 0.4666], ["N", 0.4713, 0.7859, 0.946], ["O", 0.0541, 0.4806, 0.7647], ["O", 0.6034, 0.223, 0.7967], ["Y", 0.4854, 0.0306, 0.6135], ["O", 0.5916, 0.9879, 0.9523], ["O", 0.6823, 0.359, 0.5103], ["Y", 0.4472, 0.3554, 0.6164], ["Si", 0.5561, 0.8856, 0.9193], ["O", 0.6479, 0.3154, 0.718], ["Y", 0.5391, 0.6349, 0.9046], ["O", 0.2054, 0.9701, 0.861], ["O", 0.7624, 0.9099, 0.7091], ["O", 0.5578, 0.8455, 0.5272], ["O", 0.1481, 0.8327, 0.6327], ["Y", 0.5798, 0.4931, 0.7125], ["Y", 0.6789, 0.247, 0.565], ["Si", 0.0361, 0.0416, 0.5339], ["N", 0.7085, 0.6113, 0.6784], ["O", 0.8114, 0.1159, 0.6698], ["O", 0.8977, 0.5332, 0.8839], ["O", 0.2962, 0.4478, 0.6464], ["Si", 0.8489, 0.5848, 0.6833], ["O", 0.3003, 0.8162, 0.7865], ["O", 0.3482, 0.4224, 0.5618], ["Y", 0.4549, 0.5025, 0.8238], ["Y", 0.3421, 0.8305, 0.7184], ["Y", 0.5995, 0.3709, 0.9292], ["O", 0.6, 0.5712, 0.5522], ["O", 0.0801, 0.6082, 0.475], ["O", 0.1606, 0.0407, 0.5583]]}, "definitions": "The barrier for holes is the channel's valence edge less the insulator's, and that for electrons is the insulator's conduction edge less the channel's. By our own rule, the glass's valence edge passes over one filled level for every 20 anions, which in oxides usually puts it 0.2 to 0.7 eV under the highest, and with nitrogen can put it further. Its conduction edge passes over up to as many empty levels that are spread over fewer than ten atoms.", "run_times": ["r²SCAN and HSE06 on the channel's crystal in our DFT code (8 atoms): 279 s on 16 vCPUs (AMD EPYC).", "melt, quench and vibrations of the glass with PET-MAD, 6 runs (107 atoms): 1,615 to 1,729 s each on 4 vCPUs (Intel Xeon).", "r²SCAN relaxation of the glass in our DFT code, 6 runs (107 atoms): 178 to 528 s each on 16 vCPUs (AMD EPYC, Intel Xeon).", "levels of the glass in our DFT code, once with HSE06 and twice with dielectric-dependent PBE0, 6 runs (107 atoms): 208 to 391 s each on 16 vCPUs (AMD EPYC, Intel Xeon).", "melt and quench of the insulator on the channel with PET-MAD, 10 runs (245 atoms): 711 to 1,423 s each on 16 vCPUs (Intel Xeon).", "r²SCAN relaxation of the stack in our DFT code, 10 runs (245 atoms): 233 to 902 s each on 16 vCPUs (AMD EPYC, Intel Xeon)."]}